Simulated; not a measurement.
{"formula": "Cd2Cl3F", "space_group": "C2/m", "property": "refractive index and optical absorption", "method": {"name": "r²SCAN+rVV10 by independent particles, moved to HSE06's gap, without excitons, local fields, phonons or spin–orbit coupling", "program": "dft", "known_error": "In our tests on 54 crystals with direct gaps over 1.2 eV, it missed the refractive index measured below the gap by 3% on average, while Abbe numbers were about a quarter too high, and absorption near the edge was often only half the measured."}, "notes": ["Local fields would lower the index and the absorption most for light polarised perpendicular to its layers. In our tests on four layered semiconductors, that index less the one within the layers was 0.2 to 0.6 too high, so a large birefringence may be half the real one, and a small one many times too small or of the wrong sign.", "The onsets rest on HSE06's gap, which is too narrow in such halides, and leave out excitons, which lower a real edge and so take back part of that error. In our tests on five, that gap lay from 1.5 eV under the measured edge of absorption to 0.3 above it.", "The remaining notes are on the crystal's structure and ground state.", "The gap of a halide in r²SCAN+rVV10 is typically 25 to 35% too narrow, by our tests."], "structure": {"cell": {"a": 16.012, "b": 3.751, "c": 12.647, "beta": 130.05}, "sites": [["Cd", "4i", 0.227, 0, 0.1068], ["Cd", "4i", 0.267, 0, 0.6415], ["Cl", "4i", 0.1074, 0, 0.1794], ["Cl", "4i", 0.3645, 0, 0.5331], ["Cl", "4i", 0.3775, 0, 0.0872], ["F", "4i", 0.2053, 0, 0.7584]], "relaxed_in": "r²SCAN+rVV10", "starting_structure": "a calculated one from the Alexandria database"}, "values": {"refractive_index_at_long_wavelengths": 1.74, "electronic_permittivity": 3.02, "refractive_index_at_589_nm": 1.77, "refractive_index_at_589_nm_by_polarisation": {"nearly perpendicular to the bc plane": 1.75, "at 8° from c": 1.77, "along b": 1.78}, "birefringence_at_long_wavelengths": 0.028, "birefringence_at_589_nm": 0.03, "abbe_number": 40, "onset_of_direct_absorption_at_1_per_μm_eV": 5.14, "onset_above_band_gap_eV": 0.23, "onset_of_direct_absorption_at_10_per_μm_eV": 5.99, "direct_absorption_at_589_nm_per_μm": 0, "efficiency_of_an_ideal_solar_cell_0.5_μm_thick_by_direct_absorption_percent": 0.0}, "ground_state": {"method": "r²SCAN+rVV10", "program": "dft", "energy_above_hull_meV_per_atom": 47, "magnetic_order": "none"}, "notes_on_the_results": {"notes": ["Every transition is moved up by 0.85 eV, which makes the least direct gap 4.91 eV, as in HSE06. That is also its band gap, to within 0.02 eV.", "The transition across r²SCAN+rVV10's least direct gap, at Γ, is weak: its Kane energy 2|p|²/m is 0.28 eV, as a mean over polarisations. That is summed over the 2 transitions within about 0.03 eV of the lowest. The first transition at that point whose mean Kane energy is 1 eV or more lies 0.21 eV higher.", "Some polarisation reaches 1 per μm at 5.11 eV, and at 5.49 eV all of them do, a spread of 0.38 eV. The first polarisation lies along b and the last at 4° from c, 90° apart.", "Up to 12 eV, the mean ε₂, smoothed by 0.1 eV, has a peak of 4.6 at 9.4 eV."]}, "run_times": {"this_property": ["HSE06 single point with band energies (12 atoms, 24 k-points, bands at 4 k-points): 90 s on 16 vCPUs (Intel Xeon).", "r²SCAN+rVV10 single point with independent-particle optics (12 atoms, 81 k-points, 122 bands, k·p interpolation between the k-points): 2.0 min on 4 vCPUs (Intel Xeon).", "r²SCAN+rVV10 single point with independent-particle optics (12 atoms, 81 k-points, 1 k-point for the optics, 28 empty bands): 38 s on 4 vCPUs (Intel Xeon).", "Together these used 35 vCPU-minutes."]}}